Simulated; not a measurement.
{"formula": "BaRu4Sb12", "space_group": "Im-3", "property": "Mössbauer parameters", "of": {"nucleus": "99Ru"}, "method": {"name": "r²SCAN", "program": "dft", "known_error": "In our tests its isomer shifts missed 11 measured ones by 0.06 mm/s on average, of a range of 1.9."}, "notes": ["The parameters are for atoms at rest. Velocities are for the γ ray of 89.4 keV. The coupling is eQVzz, for the excited level's tabulated quadrupole moment Q of +231 mb (Stone, IAEA, INDC(NDS)-0833, 2021).", "The isomer shift is against Ru metal, from the density at the nucleus by a straight line that is fitted to the measured shifts of 11 sites. Four of those are complex ions, which we calculated in salts of our own choice. We haven't compared this nucleus's calculated couplings with measured ones.", "Spin–orbit coupling is left out, which can move the gradients at and beside Sb. In our tests it moved some heavy elements' by next to nothing, and Bi's in Bi₂Se₃ by over half."], "values": {"sites": {"Ru": {"isomer_shift_mm_per_s": -0.53, "quadrupole_coupling_mm_per_s": 0.36, "Vzz_1e21_V_per_m2": 4.67, "asymmetry": 0, "Vzz_axis": "along ⟨111⟩"}}}, "structure": {"cell": {"a": 9.378}, "sites": [["Ba", "2a", 0, 0, 0], ["Ru", "8c", 0.25, 0.25, 0.25], ["Sb", "24g", 0, 0.1596, 0.3444]], "relaxed_in": "r²SCAN", "starting_structure": "a calculated one from the Materials Project"}, "ground_state": {"method": "r²SCAN", "program": "dft", "energy_above_hull_meV_per_atom": 0, "magnetic_order": "none"}, "notes_on_the_results": {"notes": ["By Löwdin's projections, Ru's d orbitals hold 7.64 electrons, and dxy + dx²−y² − (dxz + dyz)/2 − dz² is −0.04, with z along the axis of Vzz. These counts move charge from anions to cations, so they compare only between sites with like neighbours, and to about 0.03 electron. A positive imbalance makes Vzz more positive, but uneven p orbitals, which aren't counted, often outweigh it.", "The remaining notes are on the crystal's structure and ground state.", "The ground state's Fermi level lies about 1.1 eV below a gap of about 0.5 eV, with 2 holes between them for every 17 atoms."]}, "run_times": {"this_property": ["r²SCAN single point with electric field gradients (17 atoms, 8×8×8 k-mesh): 12 s on 16 vCPUs (AMD EPYC).", "r²SCAN single point with electric field gradients (17 atoms, 6×6×6 k-mesh): 19 s on 4 vCPUs (AMD EPYC).", "r²SCAN single point (17 atoms, 6×6×6 k-mesh): 38 s on 4 vCPUs (AMD EPYC).", "Together these used 7.0 vCPU-minutes."]}}